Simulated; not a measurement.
{"formula": "Cu2Sc2Ge4O13", "space_group": "P2_1/m", "property": "effective masses", "method": {"name": "r²SCAN without spin–orbit coupling or phonons, as the bare bands' conductivity masses, averaged over each edge's carriers at 300 K", "program": "The DFT code and BoltzTraP2 26.3.1", "known_error": "We have no test on magnets or on bands as narrow as its electrons' and holes', whose masses depend strongly on the functional, and whose real carriers often hop as small polarons."}, "notes": ["A carrier's mass is the harmonic mean over directions.", "The distance to the next band is the least at one k-point, among the states within 0.1 eV of the edge.", "The moments are held in their order, which a real crystal may have lost at 300 K. Another order, even of nearly the same energy, can halve or double a heavy mass.", "Values are capped at 50 mₑ. A heavier mass is only rough, and the interpolation's noise can make it far too light.", "Coordinates of k are in the reciprocal axes of the conventional cell.", "The remaining notes are on the crystal's structure and ground state.", "r²SCAN can choose the wrong magnetic order, or give one to a crystal that really has none."], "caution": "Some of these results are doubtful; see the notes after them.", "structure": {"cell": {"a": 4.909, "b": 8.733, "c": 12.343, "beta": 95.83}, "sites": [["Cu", "4f", 0.0473, 0.0028, 0.1233], ["Sc", "4f", 0.0472, 0.5607, 0.3723], ["Ge", "2e", 0.3997, 0.25, 0.4856], ["Ge", "2e", 0.5048, 0.25, 0.7682], ["Ge", "2e", 0.6052, 0.25, 0.0071], ["Ge", "2e", 0.6698, 0.25, 0.2473], ["O", "2e", 0.209, 0.25, 0.6773], ["O", "2e", 0.3595, 0.25, 0.894], ["O", "2e", 0.44, 0.25, 0.1269], ["O", "2e", 0.4513, 0.25, 0.3475], ["O", "2e", 0.7111, 0.25, 0.5671], ["O", "4f", 0.1271, 0.585, 0.7495], ["O", "4f", 0.1944, 0.5848, 0.9958], ["O", "4f", 0.21, 0.0821, 0.4959], ["O", "4f", 0.2894, 0.5871, 0.2403]], "relaxed_in": "r²SCAN", "starting_structure": "a measured one from the Crystallography Open Database"}, "values": {"electron_mass_mₑ": "over 50", "electron_masses_by_direction_mₑ": {"along b": 21, "at 4° from a": "over 50", "at 4° from the normal to the ab plane": "over 50"}, "electron_density_of_states_mass_mₑ": 21, "effective_density_of_conduction_states_at_300_K_per_cm3": 2.4e+21, "conduction_bottom_at": "zone-boundary point k = (0.5, 0, −0.5)", "distance_to_the_next_conduction_band_of_its_spin_eV": 0.0, "hole_mass_mₑ": 16, "hole_masses_by_direction_mₑ": {"along a": 8.9, "along b": 15, "normal to the ab plane": "over 50"}, "hole_density_of_states_mass_mₑ": 9.1, "effective_density_of_valence_states_at_300_K_per_cm3": 6.8e+20, "valence_top_at": "Γ", "distance_to_the_next_valence_band_of_its_spin_eV": 0.0}, "ground_state": {"method": "r²SCAN", "program": "dft", "energy_above_hull_meV_per_atom": 16, "magnetic_order": "antiferromagnetic"}, "notes_on_the_results": {"notes": ["Electrons, whose edge lies at the zone-boundary point k = (0.5, 0, −0.5): 21.4 mₑ along b, 160 at 4° from a and 410 at 4° from the normal to the ab plane, with a harmonic mean of 54. Their density-of-states mass, with all bands and valleys, is 20.6 mₑ. At the edge's own wavevector, the next band of its spin lies 0.07 eV higher. Among the states within 0.1 eV of the edge, that vertical distance falls to zero.", "Holes, whose edge lies at Γ: 8.92 mₑ along a, 14.6 along b and 170 normal to the ab plane, with a harmonic mean of 16.1. Their density-of-states mass, with all bands and valleys, is 9.05 mₑ. At the edge's own wavevector, the next band of its spin lies 0.09 eV lower. Among the states within 0.1 eV of the edge, that vertical distance falls to zero.", "The gap of these bands, 1.98 eV, is well under HSE06's, 4.44, but HSE06 can overstate the gaps of such compounds, so either may be the nearer.", "The remaining notes are on the crystal's structure and ground state.", "Without a U, the gap in r²SCAN of a compound with moments on an open d shell can be several times too narrow."]}, "run_times": {"this_property": ["r²SCAN single point with band energies, 8 runs (42 atoms, 72 k-points, spin-polarised): from 70 s (bands at 10 k-points) to 5.0 min (bands at 160 k-points) on 16 vCPUs (AMD EPYC), summing to 28 min.", "BoltzTraP2, band interpolation and Boltzmann transport (42 atoms, 16 bands, 169 irreducible k-points): 6 s on 4 vCPUs (AMD EPYC).", "Together these used 7.3 vCPU-hours."]}}